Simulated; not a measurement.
{"formula": "Ca2MgCu4Ge3", "space_group": "P-4m2", "property": "optical response and colour of a metal", "method": {"name": "r²SCAN", "program": "dft", "known_error": "In our tests on 21 metals, its reflectance near 633 nm missed the measured one by 4 percentage points in the median, but by 19 to 28 in copper, TiN and AuAl₂, and in an earlier test by 38 in VN."}, "notes": ["The spectrum is that of independent particles, without local fields or spin–orbit coupling. The free electrons' damping isn't calculated, but taken as 0.1 eV. The transitions between bands are smeared by 0.1 eV, and their lifetimes, which would smooth peaks and dips, are left out.", "A reflectance is a flat surface's at normal incidence, and the colour is that of its mirror reflection in daylight. They and ε are means over polarisations. The film is free-standing and has that mean ε, and the sunlight is AM1.5G. The sphere is far smaller than the wavelength, and a value for a range is a mean over photon energy. The dip is the lowest clear local minimum from 390 to 750 nm, and its place is only rough.", "r²SCAN puts the filled d bands of Cu too high, so any transitions from them begin too low, in a true metal by some tenths of an eV.", "The lowest plasmon is taken as the first energy at which ε₁ rises through zero with an ε₂ under 2, or under 5 if that zero is sharp. The strongest peak of energy loss can lie far higher. Over 8 eV ε₁ often grazes zero, so the plasmon can be many eV wide, and another zero could have counted. Its energy hasn't been tested against measurement."], "values": {"unscreened_plasma_energy_of_free_electrons_eV": 5.1, "polarisation_of_plasmon_and_onset": "none, as they are those of the mean ε", "lowest_plasmon_eV": 13.86, "interband_onset_eV": null, "reflectance_percent": {"450 nm": 43, "550 nm": 47, "633 nm": 61, "650 nm": 61}, "permittivity_at_633_nm": {"ε1": -7.2, "ε2": 10}, "dip_in_reflectance": {"wavelength_nm": 390, "reflectance_percent": 41}, "interband_ε2": {"0.5 eV": 69, "0.75 eV": 33, "1 eV": 21, "1.25 eV": 20, "1.5 eV": 14, "2 eV": 8.9, "3 eV": 9.8, "5 eV": 6.2}, "plasmonic_quality_−ε1/ε2_at_633_nm": 0.72, "colour_CIELAB": {"L*": 76, "a*": 7, "b*": 7, "C*": 10}, "sunlight_absorbed_by_an_opaque_piece_percent": 39, "daylight_through_a_10_nm_film_percent": 48, "width_of_hyperbolic_range_eV": 0.0, "absorption_of_a_small_sphere_in_water_um2_per_um3": {"400 to 700 nm": 23, "700 to 1350 nm": 6.9}, "mean_interband_ε2_from_800_to_2500_nm": 27}, "structure": {"cell": {"a": 4.136, "c": 10.321}, "sites": [["Ca", "2g", 0, 0.5, 0.265], ["Mg", "1a", 0, 0, 0], ["Cu", "1c", 0.5, 0.5, 0.5], ["Cu", "1d", 0, 0, 0.5], ["Cu", "2g", 0, 0.5, 0.8574], ["Ge", "1b", 0.5, 0.5, 0], ["Ge", "2g", 0, 0.5, 0.6282]], "relaxed_in": "r²SCAN", "starting_structure": "a calculated one from the Alexandria database"}, "ground_state": {"method": "r²SCAN", "program": "dft", "energy_above_hull_meV_per_atom": 52, "magnetic_order": "none"}, "notes_on_the_results": {"notes": ["The mean ε₁ first rises through zero at 2.31 eV, but with an ε₂ of 6.6 that is too damped to count as a plasmon. The lowest zero that is sharp, or has little loss, is the plasmon at 13.86 eV.", "Up to 8 eV, the mean ε₂ of the transitions between bands has a local peak of 12 at 2.8 eV. It is already over 1 at 0.3 eV, the lowest energy that is looked at, so no onset is given. A clear window, in which it stays under 1 just above the plasmon, is looked for only where the plasmon lies under 5 eV.", "At 633 nm, by axis, ε is −3.3 + 11i across c and −15 + 8.3i along c. Depending on the polarisation, it reflects 51% across c and 79% along c, a contrast of 28 points.", "Between 0.5 and 5 eV, a small sphere of it in water absorbs with its most prominent peak at 2.53 eV, where its cross-section for each volume is 33 μm² per μm³ and ε is −3.4 + 3.8i for the polarisation that absorbs most. By 5 eV that cross-section has risen further, to 83. The sphere's plasmon needs ε₁ near −3.5 and a small ε₂.", "From 2.17 eV to 2.73 eV, ε₁ is negative for one polarisation and positive for another, and that is the widest of several such stretches. But to count as hyperbolic it has to be larger in size than ε₂ in both, and no such range is 0.05 eV wide. Within that stretch it comes nearest at 2.40 eV, where ε is 5.4 + 9.2i across c and −5.6 + 4.0i along c."]}, "run_times": {"this_property": ["r²SCAN single point with independent-particle optics (10 atoms, 384 k-points, 192-point k-mesh for the optics, 140 bands, k·p interpolation between the k-points): 97 s on 4 vCPUs (AMD EPYC)."]}}